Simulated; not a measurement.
{"formula": "V2Rh5Ga", "space_group": "Pbam", "property": "magnetic ground state among collinear orders", "method": {"name": "r²SCAN", "program": "dft", "known_error": "On metals of V to Ni other than oxides and halides in our tests, it told rightly whether a magnet has a net moment or is an antiferromagnet in 82 of 96, made strong magnets' net moments 14% too large on average, and gave moments to 13 of 22 that have no magnetic order. Its competing phases and elements may have used any of our builds. Put on one zero, their energies agreed within 0.13 meV per atom in nine of ten, but about one magnetic run in fifty ended in another state."}, "notes": ["The moments are spins alone, and a site's is that within a sphere whose radius is about 0.4 of its atom's shortest bond.", "Plain r²SCAN's moments in the antiferromagnetic metals that we tested were about right where the measured ones are large, but 1 to 2 μB too high where those are about 2 μB or less. Plain r²SCAN also gives moments, small or large, to many metals that have no magnetic order."], "caution": "Some of these results are doubtful; see the notes after them.", "structure": {"cell": {"a": 5.325, "b": 10.498, "c": 3.879}, "sites": [["V", "4g", 0.1881, 0.1392, 0], ["Rh", "2b", 0, 0, 0.5], ["Rh", "4g", 0.2064, 0.3854, 0], ["Rh", "4h", 0.0563, 0.7461, 0.5], ["Ga", "2d", 0, 0.5, 0.5]], "relaxed_in": "r²SCAN", "starting_structure": "a calculated one from the Alexandria database"}, "values": {"magnetic_order": "antiferromagnetic", "kind_of_order_is_decided_in_this_method": false, "net_moment_μB_per_formula_unit": 0.0, "site_moments_μB": {"V": [0.78, -0.78]}, "list_of_orders": [{"order": "the ground state's order (spins opposed in all of the V–V pairs at 3.54 Å, all at 3.88 Å and none at 5.29 Å)", "energy_meV_per_magnetic_atom": -0.2}, {"order": "parallel spins", "energy_meV_per_magnetic_atom": 0}, {"order": "spins opposed in 1/3 of the V–V pairs at 3.54 Å, none at 3.88 Å and all at 5.29 Å (0.5 μB on V)", "energy_meV_per_magnetic_atom": 10.5}, {"order": "spins opposed in 2/3 of the V–V pairs at 3.54 Å, all at 3.88 Å and half at 5.29 Å (0.6 μB on V)", "energy_meV_per_magnetic_atom": 10.8}]}, "ground_state": {"method": "r²SCAN", "program": "dft", "energy_above_hull_meV_per_atom": 17}, "notes_on_the_results": {"notes": ["By their coarse meshes of k-points, the list's energies can be several meV off.", "The magnetic order is undecided, since the lowest states are too close to rank with confidence. One of them has a net moment of 0.7 μB per formula unit, and the values are for another. Spins are opposed in all of the V–V pairs at 3.54 Å and in all at 3.88 Å.", "This is the lowest state found from 15 collinear starts. The list's distances and energies, per V, are from rougher runs with fewer k-points, on the structure relaxed from parallel spins. With the full k-points, and relaxed only where that promised a gain, this state lies 0.5 meV per V below parallel spins. Relaxing this order promised next to no gain, so its structure is the one to which the parallel start relaxed. The list leaves out further states, from +10.9 up."]}}